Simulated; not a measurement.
{"formula": "(NH4)2Si(NH3)S3·2NH3", "space_group": "P-1", "property": "band gap", "method": {"name": "HSE06, without phonons or spin–orbit coupling, but for the values that name the coupling", "program": "dft", "known_error": "In our tests on crystals of molecules or rare-gas atoms, HSE06's gap was 2 to 4.6 eV narrower than our G₀W₀'s and 3.8 narrower than one measured band gap, though 0.3 above one edge of absorption."}, "notes": ["Coordinates of k are in the reciprocal axes of the conventional cell."], "structure": {"cell": {"a": 6.245, "b": 6.503, "c": 12.783, "alpha": 97.37, "beta": 90.96, "gamma": 93.97}, "sites": [["Si", "2i", 0.1155, 0.1797, 0.1955], ["N", "2i", 0.1575, 0.6567, 0.445], ["N", "2i", 0.233, 0.39, 0.8935], ["N", "2i", 0.2694, 0.9729, 0.12], ["N", "2i", 0.3416, 0.1487, 0.6224], ["N", "2i", 0.37, 0.5935, 0.6334], ["H", "2i", 0.0167, 0.6955, 0.4784], ["H", "2i", 0.0951, 0.4518, 0.8689], ["H", "2i", 0.1939, 0.7657, 0.3963], ["H", "2i", 0.1308, 0.5171, 0.3988], ["H", "2i", 0.226, 0.2304, 0.8691], ["H", "2i", 0.2354, 0.9504, 0.0392], ["H", "2i", 0.2395, 0.8321, 0.1473], ["H", "2i", 0.2063, 0.072, 0.6461], ["H", "2i", 0.2397, 0.4127, 0.9759], ["H", "2i", 0.2989, 0.6239, 0.5614], ["H", "2i", 0.2932, 0.6697, 0.6958], ["H", "2i", 0.341, 0.1137, 0.5424], ["H", "2i", 0.3624, 0.4321, 0.6371], ["H", "2i", 0.368, 0.4639, 0.866], ["H", "2i", 0.4312, 0.0127, 0.1314], ["H", "2i", 0.4723, 0.3448, 0.3614], ["H", "2i", 0.4694, 0.0805, 0.6502], ["S", "2i", 0.1668, 0.1299, 0.3499], ["S", "2i", 0.2015, 0.8868, 0.8614], ["S", "2i", 0.2555, 0.4581, 0.1523]], "relaxed_in": "r²SCAN+rVV10", "starting_structure": "a measured one from the Crystallography Open Database"}, "values": {"band_gap_eV": 4.69, "gap_type": "indirect", "valence_top_at": "zone-boundary point k = (0.5, 0, 0)", "conduction_bottom_at": "Γ", "least_direct_gap_eV": 4.75, "least_direct_gap_at": "Γ", "band_gap_with_spin_orbit_eV": 4.69}, "ground_state": {"method": "r²SCAN+rVV10", "program": "dft", "energy_above_hull_meV_per_atom": 0, "band_gap_eV": 3.92, "magnetic_order": "none"}, "notes_on_the_results": {"notes": ["Spin–orbit coupling doesn't change the gap in r²SCAN on this structure, and so is taken not to change HSE06's."]}, "run_times": {"this_property": ["HSE06 single point with band energies (52 atoms, 12 k-points, bands at 6 k-points): 24 s on 16 vCPUs (AMD EPYC).", "r²SCAN single point, 2 runs (52 atoms): 7 s (24 k-points) and 16 s (90 k-points) on 16 vCPUs (AMD EPYC).", "r²SCAN single point with band energies, 3 runs (52 atoms, 24 k-points): from 8 s (bands at 29 k-points) to 21 s (bands at 83 k-points) on 16 vCPUs (AMD EPYC), summing to 39 s.", "r²SCAN+SOC single point with band energies (52 atoms, 24 k-points, with a search for the band edges over many further k-points): 20 s on 16 vCPUs (AMD EPYC).", "Together these used 28 vCPU-minutes.", "Of these, the runs added for a study of the band edges with spin–orbit coupling (methods run: r²SCAN, r²SCAN+SOC) used 22 vCPU-minutes.", "A calculation may also rest on runs that weren't added for it."]}}